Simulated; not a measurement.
{"formula": "Ba4FeRe2O12", "space_group": "C2/m", "property": "relaxed structure and formation energy", "method": {"name": "r²SCAN+U (U = 2.5 eV on Fe)", "program": "dft", "known_error": "On oxides and halides with a U in our tests, it missed measured formation enthalpies by 0.03 eV per atom and volumes by 1% on average. Its competing phases and elements may have used any of our builds. Put on one zero, their energies agreed within 0.13 meV per atom in nine of ten, but about one magnetic run in fifty ended in another state."}, "notes": ["A learned potential took the relaxation's first steps, and DFT finished it. No distortion of lower symmetry was looked for, except any that an order of spins or orbitals brings, so the crystal may be unstable against one.", "The values with spin–orbit coupling rest on a further run, with no atom moved and the spins started along c. All the others leave it out.", "The hull is built from a list of measured and predicted phases of these elements, in the same method. Most of those were relaxed by a learned potential and then loosely by DFT, which in a few left the potential's cell as it was.", "The energies of the metals with a U, and of O₂, F₂ and Cl₂, each have a shift that is fitted to measured formation enthalpies.", "A label such as Ba1 counts that element's sites, in the structure's order.", "The formation energy is relative to bcc Ba, Fe's fitted energy, hcp Re and O₂'s fitted energy.", "Its gap is called direct or indirect in the zone of the magnetic cell, which is twice as large as the crystal's primitive cell and folds its bands.", "In our tests on oxides, the gap in r²SCAN with a U missed measured ones by 0.5 eV on average, and was about as often too wide as too narrow.", "r²SCAN+U can choose the wrong magnetic order, or give one to a crystal that really has none.", "With a U, an order of the d orbitals can distort a crystal far more than it really does."], "caution": "Some of these results are doubtful; see the notes after them.", "structure": {"cell": {"a": 9.86, "b": 5.77, "c": 9.874, "beta": 110.03}, "sites": [["Ba", "4i", 0.1301, 0, 0.3929], ["Ba", "4i", 0.2919, 0, 0.875], ["Fe", "2a", 0, 0, 0], ["Re", "4i", 0.4184, 0, 0.2588], ["O", "4i", 0.2137, 0, 0.1305], ["O", "4i", 0.3906, 0, 0.6362], ["O", "8j", 0.0486, 0.2681, 0.867], ["O", "8j", 0.1276, 0.268, 0.6376]], "relaxed_in": "r²SCAN+U (U = 2.5 eV on Fe)", "before_relaxation": {"source": "a guess, made by putting other elements into another crystal's structure, and relaxing or resizing it with learned potentials", "space_group": "R-3m", "cell": {"a": 5.698, "c": 27.783}, "sites": [["Ba", "6c", 0, 0, 0.1311], ["Ba", "6c", 0, 0, 0.2915], ["Fe", "3a", 0, 0, 0], ["Re", "6c", 0, 0, 0.4186], ["O", "18h", 0.1577, 0.8423, 0.4537], ["O", "18h", 0.1607, 0.8393, 0.6241]]}}, "values": {"formation_energy_eV_per_atom": -2.599, "energy_above_hull_meV_per_atom": 0, "band_gap_eV": 0.85, "gap_is_direct": false, "least_direct_gap_eV": 0.88, "density_g_per_cm3": 7.36, "volume_Å3_per_atom": 13.89, "magnetic_order": "antiferromagnetic", "kind_of_order_is_decided_in_this_method": true, "net_moment_μB_per_formula_unit": 0.0, "formation_energy_with_spin_orbit_eV_per_atom": -2.591, "band_gap_with_spin_orbit_eV": 0.82, "dimensions_of_bonding": 3, "is_polar": false, "nearest_neighbours_Å": {"Re–O": 1.81, "Fe–O": 2.06, "Ba–O": 2.81}, "neighbours": {"Ba1": "12 O at 2.84 to 3.00 Å [BaO₁₂ anticuboctahedron]", "Ba2": "12 O at 2.81 to 2.89 Å [BaO₁₂ cuboctahedron]", "Fe": "6 O (2 at 2.06 and 4 at 2.19 Å) [FeO₆ octahedron]", "Re": "6 O at 1.81 to 1.98 Å [ReO₆ octahedron, angles 87 to 95°]", "O1 and O3": "1 Re at 1.93 to 1.98 Å, 1 Fe at 2.06 to 2.19 Å (Re–O–Fe 177 to 179°) and 4 Ba at 2.83 to 3.00 Å", "O2 and O4": "1 Re at 1.81 to 1.83 Å and 4 Ba at 2.81 to 2.90 Å"}, "shortest_distances_of_other_pairs_Å": {"Ba–Fe": 3.5, "Ba–Re": 3.52, "Ba–Ba": 3.84}, "lowest_mixture_of_other_formulas": [{"formula": "Ba3Fe2ReO9", "space_group": "Immm", "share_of_atoms": 0.395, "formation_energy_eV_per_atom": -2.463, "structure_is_by_analogy": true}, {"formula": "Ba11Re4O24", "space_group": "I4_1/a", "share_of_atoms": 0.366, "formation_energy_eV_per_atom": -2.76, "structure_is_by_analogy": true}, {"formula": "BaRe2O8", "space_group": "P31m", "share_of_atoms": 0.186, "formation_energy_eV_per_atom": -2.313, "structure_is_by_analogy": true}, {"formula": "Ba3Re2O9", "space_group": "R-3m", "share_of_atoms": 0.053, "formation_energy_eV_per_atom": -2.604, "structure_is_from": "the Materials Project"}], "energy_above_that_mixture_meV_per_atom": -48}, "notes_on_the_results": {"notes": ["The crystal's relaxation began in space group R-3m with 19 atoms in the primitive cell, and didn't keep that symmetry.", "Through its 12 O, Ba1 shares faces with 7 Ba, 1 Fe and 3 Re, and corners with 9 Ba and 3 Re. Through its 12 O, Ba2 shares faces with 7 Ba, 3 Fe and 4 Re, and corners with 9 Ba. Through its 6 O, Fe shares faces with 8 Ba, and corners with 6 Re. Through its 6 O, Re shares faces with 7 Ba, and corners with 3 Ba and 3 Fe.", "Another structure of this formula, one built by analogy with a form of Ba₄MnRe₂O₁₂, in space group R-3m, lies 12 meV per atom above the crystal.", "Occupations of the d shells' natural orbitals, out of 1 for each spin, with U = 2.5 eV on Fe: Fe, majority 1.00 × 2, 0.99 × 3 and minority 0.91, 0.13, 0.08, 0.05 × 2.", "The electrons with a U may settle in several states, and this is the lowest that a search found in this cell. The orbitals with a U have less symmetry than the starting structure, and the atoms were free to follow."]}, "run_times": {"relaxation_and_ground_state": ["The learned potential PET-OMat, first guess at the structure, which DFT may not use (19 atoms): 8 s on 4 vCPUs (AMD EPYC).", "r²SCAN+U single point (19 atoms, 32 k-points, spin-polarised): 17 s on 4 vCPUs (AMD EPYC).", "r²SCAN+U search for the lowest filling of the orbitals, 3 runs (19 atoms, spin-polarised, light settings): from 34 s (12 k-points) to 4.0 min (16 k-points) on 4 vCPUs (AMD EPYC), summing to 6.2 min.", "r²SCAN+U search for the lowest filling of the orbitals (38 atoms, 8 k-points, spin-polarised, light settings): 49 s on 16 vCPUs (Intel Xeon).", "r²SCAN+U single point, 9 runs (19 atoms): from 10 s (72 k-points, light settings) to 50 s (32 k-points, spin-polarised) on 4 vCPUs (AMD EPYC), summing to 4.2 min.", "r²SCAN+U single point, 15 runs (spin-polarised): from 10 s (19 atoms, 72 k-points, light settings) to 81 s (38 atoms, 54 k-points, light settings) on 16 vCPUs, summing to 7.1 min.", "r²SCAN+U relaxation, 8 runs (spin-polarised): from 24 s (19 atoms, 72 k-points, 4 steps) to 13 min (38 atoms, 96 k-points, 11 steps) on 16 vCPUs, summing to 21 min.", "r²SCAN+U single point with band energies, 3 runs (38 atoms, spin-polarised): from 73 s (30 k-points, bands at 14 k-points) to 4.5 min (96 k-points, bands at 170 k-points) on 16 vCPUs (Intel Xeon), summing to 8.2 min.", "r²SCAN+U+SOC single point with band energies (38 atoms, 30 k-points, bands at 14 k-points): 2.8 min on 16 vCPUs (Intel Xeon).", "Together these used 11 vCPU-hours."]}}